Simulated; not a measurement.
{"formula": "TiCo", "space_group": "Pm-3m", "property": "relaxed structure and ground state", "method": {"name": "r²SCAN", "program": "VASP 6.6.1", "in_general": "The crystal is relaxed with density functional theory in VASP, a plane-wave PAW code, using r²SCAN, a meta-GGA functional, with spin. DFT starts from a learned potential's guess (PET-MAD or PET-OMat) where that lies near the starting structure, and from the starting structure too where the guess goes far. A few collinear magnetic orders are tried wherever a moment survives, and the relaxation keeps the starting symmetry unless such an order lowers it. All this is at 0 K, for perfectly ordered crystals, without zero-point energy, spin–orbit coupling, a Hubbard U or long-range dispersion forces. VASP gives the energies, forces and stresses, and our own optimiser moves the atoms and the cell, with the stress corrected for the finite cutoff.", "caveats": ["In our tests r²SCAN made most magnetic metals' net moments too large, a few by over half. A weak moment can be several times too large, and even a large one may not be real.", "r²SCAN puts the magnetic metals Cr, Fe and Co too low in energy beside many of their compounds, so one that has been made can seem unstable, most of all where that element is among its competing phases. In our tests, the formation energies of CoSb, Co₂P, Zr₂Co, HfCo₂, FeGe, FeSi and Cr₃Si lay about 0.1 to 0.2 eV per atom above measured ones, but those of Pt's alloys with Cr or Fe (CrPt₃, FePt, FePt₃ and Fe₃Pt) lay about as far below."]}, "notes": ["r²SCAN puts the magnetic metals Cr, Fe and Co too low in energy beside many of their compounds, so one that has been made can seem unstable, most of all where that element is among its competing phases. In our tests, the formation energies of CoSb, Co₂P, Zr₂Co, HfCo₂, FeGe, FeSi and Cr₃Si lay about 0.1 to 0.2 eV per atom above measured ones, but those of Pt's alloys with Cr or Fe (CrPt₃, FePt, FePt₃ and Fe₃Pt) lay about as far below.", "In our tests r²SCAN made most magnetic metals' net moments too large, a few by over half. A weak moment can be several times too large, and even a large one may not be real."], "structure": {"cell": {"a": 2.988}, "sites": [["Ti", "1a", 0, 0, 0], ["Co", "1b", 0.5, 0.5, 0.5]], "relaxed_in": "r²SCAN", "starting_structure": "a calculated one from the Materials Project", "before_relaxation": {"space_group": "Pm-3m", "cell": {"a": 2.986}, "sites": [["Ti", "1a", 0, 0, 0], ["Co", "1b", 0.5, 0.5, 0.5]]}}, "values": {"volume_Å3_per_atom": 13.34, "density_g_per_cm3": 6.65, "formation_energy_eV_per_atom": -0.411, "cohesive_energy_eV_per_atom": 5.1, "band_gap_eV": 0.0, "magnetic_order": "ferromagnetic", "net_spin_moment_μB_per_formula_unit": 0.89, "largest_atomic_spin_moment_μB": 1.41}, "notes_on_the_results": {"notes": ["Relaxed TiCo: space group Pm-3m, 2 atoms in the primitive cell, 13.34 Å³ per atom, 6.65 g/cm³", "Neighbours: Ti has 8 Co at 2.59 Å and 6 Ti at 2.99 Å. Co has 8 Ti at 2.59 Å and 6 Co at 2.99 Å.", "Formation energy: −0.411 eV per atom, from ω-Ti (space group P6/mmm, lower in r²SCAN than its usual form) and ferromagnetic fcc Co (space group Fm-3m, lower in r²SCAN than its usual form).", "Cohesive energy: 5.10 eV per atom, from free atoms. The elements' own are Ti 4.67, Co 4.70. These all leave out spin–orbit coupling, which usually lowers a free atom's energy more than a bound one's, and so would probably lower the crystal's cohesive energy by up to about 0.07 eV per atom.", "Magnetism: ferromagnetic, with a net moment of 0.89 μB per formula unit (μ₀M = 0.388 T). The moments within atomic spheres, whose radii are about 0.4 of each atom's shortest bond and so grow with it, are Ti −0.28, Co 1.41 μB. The opposed moments on Ti are too small to count in the order's name, and over 0.5 μB they would make it ferrimagnetic.", "This is the lowest state found from seven collinear starts. On the structure relaxed from parallel spins, rougher runs with fewer k-points give the states these energies in meV per Co, by the share of Co–Co pairs that are opposed: parallel, 0; 1/6 at 2.99 Å, +38; 1/3 at 2.99 Å, +89; 2/3 at 2.99 Å, +126; all at 2.99 Å, +164. With each relaxed and with the full k-points, the best other state of short period lies 86 meV per Co higher. An order that turns over less often, as with two layers up and two down, or unevenly, as with one spin in four, lies closer to parallel spins, at +31 meV per Co with the full k-points, but isn't counted as the best other state. The list leaves out further states, from +132 up.", "Band gap (r²SCAN): none, so it is a metal. The density of states at the Fermi level, averaged over about 0.1 eV, is 0.57 per eV per atom. Its spin polarisation is 65%, in favour of the majority spin."]}, "run_times": {"this_calculation": ["VASP, r²SCAN single point, 9 runs (light settings): from 27 s (2 atoms, 1,458 k-points) to 88 min (8 atoms, 512 k-points, spin-polarised) on 4 vCPUs (AMD EPYC), summing to 2.8 h.", "VASP, r²SCAN single point (8 atoms, 1,728 k-points, spin-polarised): 99 min on 16 vCPUs (Intel Xeon).", "The learned potential PET-OMat, finite-difference Hessian to precondition DFT's relaxation, 7 runs: from 7 s (8 atoms) to 10 s (4 atoms) on 4 vCPUs, summing to 61 s.", "VASP, r²SCAN relaxation (2 atoms, 2,048 k-points, spin-polarised, 2 steps): 1.9 min on 4 vCPUs (AMD EPYC).", "VASP, r²SCAN relaxation, 5 runs (spin-polarised): from 76 s (2 atoms, 4,394 k-points, 2 steps) to 35 min (8 atoms, 196 k-points, 3 steps) on 16 vCPUs, summing to 45 min.", "VASP, r²SCAN relaxation (8 atoms, 1,728 k-points, spin-polarised, 3 steps): 63 min on 32 vCPUs (AMD EPYC).", "VASP, r²SCAN single point with band energies (2 atoms, 6,912 k-points, bands at 146 k-points, spin-polarised): 95 s on 16 vCPUs (AMD EPYC).", "Together these used 84 vCPU-hours."]}}